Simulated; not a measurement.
{"material": "amorphous Sc₀.₆Ti₀.₄O₁.₇ on 4H-SiC", "family": "amorphous insulators on GaN and silicon carbide", "design": {"channel": "4H-SiC", "host": "Sc", "guest": "Ti", "share": 0.4, "nitrogen": 0}, "what": "one periodic stack of amorphous Sc₀.₆Ti₀.₄O₁.₇ and 4H-SiC(0001), with two interfaces", "formula": "Sc22Ti15C120H24O75Si120", "method": "Quenched from the melt with the learned potential PET-MAD, and partly relaxed in r²SCAN with the channel's inner planes held. The barriers use this stack's line-up, HSE06 edges for the channel, and dielectric-dependent PBE0 edges for the vibrating glass. The channel is two mirrored halves, whose backs are capped with hydrogen and face each other across a gap.", "check_against_measurements": {"summary": "Barriers for holes were compared with 18 photoemission values from three groups, mostly of simple oxides on GaN. A change of insulator within one group's values was 0.63 eV off, against 1.03 eV for predicting no change, but among the metal oxides alone it was hardly better than predicting no change. Barriers for electrons failed the same check (1.6 eV off, no better than no change), and oxynitrides, the interface's own dipole and the other properties are unchecked.", "properties": {"barrier for holes": {"bar": "missed, with an error in a change of 0.63 eV, where 0.5 was allowed and predicting no change gives 1.03", "least_change_taken_as_resolved": "0.65 eV"}}, "failed": {"barrier for electrons": "an error in a change of 1.63 eV, against a bar of 0.50 and 1.60 for predicting no change"}}, "known_limit": "Against 12 measured cases on GaN and SiC, ten of this method's conduction edges were within about 0.8 eV, as often high as low. MgO's was about 3 eV too low, and that of an oxide of Al and Ti 1.5 eV too high. So a change in the barrier for electrons between insulators was no better than predicting none.", "caveats": ["By our own rule, a cell is partly crystallised if its cations' strongest Bragg peak is over half a perfect crystal's. Glassy ones have 0.15 to 0.4 of it, and some lie between.", "The hybrid's gaps of these glasses can miss those of real films by about 2 eV either way. Silica's is 9.9 eV against a measured 8.9 (Afanas'ev and Stesmans, 2000), and MgO's barriers on GaN are 2.3 eV for holes and 0.1 for electrons, against a measured 1.2 and 2.8 (Supardan and colleagues, 2019)."], "quench_ps": 13.8, "partly_crystallised": false, "strongest_bragg_peak_of_the_cations": 0.391, "barriers_ev": {"electrons": -0.255, "holes": 2.348}, "r2scan_gap_at_one_k_point_ev": 1.234, "largest_force_left_ev_angstrom": 0.111, "structure_from_learned_potential": {"lattice_angstrom": [[9.228, 5.328, 0.0], [-9.228, 5.328, 0.0], [0.0, 0.0, 44.876]], "sites_fractional": [["Si", 0.9991, 0.502, 0.6107], ["Si", 0.1701, 0.8376, 0.612], ["Si", 0.0007, 0.0037, 0.612], ["Si", 0.1659, 0.3377, 0.6103], ["Si", 0.3339, 0.6703, 0.6111], ["Si", 0.3325, 0.1707, 0.6113], ["Si", 0.4988, 0.5064, 0.61], ["Si", 0.6668, 0.8359, 0.6113], ["Si", 0.4986, 0.0009, 0.6116], ["Si", 0.6655, 0.3381, 0.6107], ["Si", 0.8328, 0.6709, 0.6116], ["Si", 0.8322, 0.1719, 0.6106], ["C", 0.167, 0.6696, 0.5974], ["C", 0.3343, 0.0043, 0.5972], ["C", 0.1658, 0.1696, 0.5972], ["C", 0.3321, 0.504, 0.5963], ["C", 0.5, 0.8355, 0.597], ["C", 0.4987, 0.3375, 0.597], ["C", 0.6668, 0.6705, 0.5964], ["C", 0.8338, 0.0035, 0.5976], ["C", 0.6642, 0.169, 0.5973], ["C", 0.8334, 0.5034, 0.5971], ["C", 0.0024, 0.8375, 0.5979], ["C", 0.9989, 0.3357, 0.5962], ["Si", 0.1667, 0.6673, 0.555], ["Si", 0.3335, 0.0007, 0.555], ["Si", 0.1663, 0.1669, 0.5549], ["Si", 0.3331, 0.5009, 0.5545], ["Si", 0.4999, 0.8335, 0.5549], ["Si", 0.4997, 0.3339, 0.5548], ["Si", 0.6667, 0.6674, 0.5547], ["Si", 0.8335, 0.0005, 0.5551], ["Si", 0.6659, 0.1668, 0.5549], ["Si", 0.8334, 0.5007, 0.5549], ["Si", 0.0006, 0.8342, 0.5553], ["Si", 0.9997, 0.3336, 0.5545], ["C", 0.1667, 0.5, 0.5407], ["C", 0.3333, 0.8333, 0.5407], ["C", 0.1667, 1.0, 0.5407], ["C", 0.3333, 0.3333, 0.5407], ["C", 0.5, 0.6667, 0.5407], ["C", 0.5, 0.1667, 0.5407], ["C", 0.6667, 0.5, 0.5407], ["C", 0.8333, 0.8333, 0.5407], ["C", 0.6667, 1.0, 0.5407], ["C", 0.8333, 0.3333, 0.5407], ["C", 0.0, 0.6667, 0.5407], ["C", 0.0, 0.1667, 0.5407], ["Si", 0.1667, 0.5, 0.4984], ["Si", 0.3333, 0.8333, 0.4984], ["Si", 0.1667, 1.0, 0.4984], ["Si", 0.3333, 0.3333, 0.4984], ["Si", 0.5, 0.6667, 0.4984], ["Si", 0.5, 0.1667, 0.4984], ["Si", 0.6667, 0.5, 0.4984], ["Si", 0.8333, 0.8333, 0.4984], ["Si", 0.6667, 1.0, 0.4984], ["Si", 0.8333, 0.3333, 0.4984], ["Si", 0.0, 0.6667, 0.4984], ["Si", 0.0, 0.1667, 0.4984], ["C", 0.1667, 0.6667, 0.4844], ["C", 0.3333, 0.0, 0.4844], ["C", 0.1667, 0.1667, 0.4844], ["C", 0.3333, 0.5, 0.4844], ["C", 0.5, 0.8333, 0.4844], ["C", 0.5, 0.3333, 0.4844], ["C", 0.6667, 0.6667, 0.4844], ["C", 0.8333, 0.0, 0.4844], ["C", 0.6667, 0.1667, 0.4844], ["C", 0.8333, 0.5, 0.4844], ["C", 0.0, 0.8333, 0.4844], ["C", 0.0, 0.3333, 0.4844], ["Si", 0.1667, 0.6667, 0.4423], ["Si", 0.3333, 0.0, 0.4423], ["Si", 0.1667, 0.1667, 0.4423], ["Si", 0.3333, 0.5, 0.4423], ["Si", 0.5, 0.8333, 0.4423], ["Si", 0.5, 0.3333, 0.4423], ["Si", 0.6667, 0.6667, 0.4423], ["Si", 0.8333, 0.0, 0.4423], ["Si", 0.6667, 0.1667, 0.4423], ["Si", 0.8333, 0.5, 0.4423], ["Si", 0.0, 0.8333, 0.4423], ["Si", 0.0, 0.3333, 0.4423], ["C", 1.0, 0.5, 0.4284], ["C", 0.1667, 0.8333, 0.4284], ["C", 0.0, 0.0, 0.4284], ["C", 0.1667, 0.3333, 0.4284], ["C", 0.3333, 0.6667, 0.4284], ["C", 0.3333, 0.1667, 0.4284], ["C", 0.5, 0.5, 0.4284], ["C", 0.6667, 0.8333, 0.4284], ["C", 0.5, 1.0, 0.4284], ["C", 0.6667, 0.3333, 0.4284], ["C", 0.8333, 0.6667, 0.4284], ["C", 0.8333, 0.1667, 0.4284], ["Si", 1.0, 0.5, 0.3862], ["Si", 0.1667, 0.8333, 0.3862], ["Si", 0.0, 0.0, 0.3862], ["Si", 0.1667, 0.3333, 0.3862], ["Si", 0.3333, 0.6667, 0.3862], ["Si", 0.3333, 0.1667, 0.3862], ["Si", 0.5, 0.5, 0.3862], ["Si", 0.6667, 0.8333, 0.3862], ["Si", 0.5, 1.0, 0.3862], ["Si", 0.6667, 0.3333, 0.3862], ["Si", 0.8333, 0.6667, 0.3862], ["Si", 0.8333, 0.1667, 0.3862], ["C", 0.1667, 0.6667, 0.3722], ["C", 0.3333, 0.0, 0.3722], ["C", 0.1667, 0.1667, 0.3722], ["C", 0.3333, 0.5, 0.3722], ["C", 0.5, 0.8333, 0.3722], ["C", 0.5, 0.3333, 0.3722], ["C", 0.6667, 0.6667, 0.3722], ["C", 0.8333, 0.0, 0.3722], ["C", 0.6667, 0.1667, 0.3722], ["C", 0.8333, 0.5, 0.3722], ["C", 0.0, 0.8333, 0.3722], ["C", 0.0, 0.3333, 0.3722], ["H", 0.1667, 0.6667, 0.3483], ["H", 0.3333, 0.0, 0.3483], ["H", 0.1667, 0.1667, 0.3483], ["H", 0.3333, 0.5, 0.3483], ["H", 0.5, 0.8333, 0.3483], ["H", 0.5, 0.3333, 0.3483], ["H", 0.6667, 0.6667, 0.3483], ["H", 0.8333, 0.0, 0.3483], ["H", 0.6667, 0.1667, 0.3483], ["H", 0.8333, 0.5, 0.3483], ["H", 0.0, 0.8333, 0.3483], ["H", 0.0, 0.3333, 0.3483], ["Si", 0.0041, 0.5031, 0.9994], ["Si", 0.1687, 0.8362, 0.0002], ["Si", 0.0009, 0.0015, 0.9988], ["Si", 0.17, 0.3322, 0.9973], ["Si", 0.3326, 0.6704, 0.0024], ["Si", 0.3362, 0.1703, 0.9998], ["Si", 0.5019, 0.5072, 0.9995], ["Si", 0.6636, 0.8362, 0.9987], ["Si", 0.5022, 0.0027, 0.0007], ["Si", 0.672, 0.3371, 0.0004], ["Si", 0.8367, 0.6716, 0.9991], ["Si", 0.8303, 0.1654, 0.0003], ["C", 0.1658, 0.669, 0.0147], ["C", 0.3349, 0.0027, 0.014], ["C", 0.1679, 0.1676, 0.0136], ["C", 0.3334, 0.5013, 0.0135], ["C", 0.5006, 0.8359, 0.015], ["C", 0.5036, 0.3393, 0.0131], ["C", 0.6687, 0.6715, 0.0133], ["C", 0.8326, 0.0, 0.0132], ["C", 0.6673, 0.1694, 0.0149], ["C", 0.8378, 0.5046, 0.0138], ["C", 0.0022, 0.836, 0.0137], ["C", 0.0018, 0.3338, 0.0124], ["Si", 0.1659, 0.6669, 0.0564], ["Si", 0.3333, 0.0004, 0.056], ["Si", 0.1666, 0.1668, 0.0556], ["Si", 0.3332, 0.4995, 0.0558], ["Si", 0.5006, 0.8339, 0.0565], ["Si", 0.5006, 0.3346, 0.0557], ["Si", 0.6671, 0.6677, 0.0556], ["Si", 0.8331, 0.9997, 0.0556], ["Si", 0.6668, 0.1672, 0.0564], ["Si", 0.8344, 0.501, 0.0559], ["Si", 0.0003, 0.8338, 0.0558], ["Si", 0.0006, 0.3333, 0.0553], ["C", 0.1667, 0.5, 0.07], ["C", 0.3333, 0.8333, 0.07], ["C", 0.1667, 1.0, 0.07], ["C", 0.3333, 0.3333, 0.07], ["C", 0.5, 0.6667, 0.07], ["C", 0.5, 0.1667, 0.07], ["C", 0.6667, 0.5, 0.07], ["C", 0.8333, 0.8333, 0.07], ["C", 0.6667, 1.0, 0.07], ["C", 0.8333, 0.3333, 0.07], ["C", 0.0, 0.6667, 0.07], ["C", 0.0, 0.1667, 0.07], ["Si", 0.1667, 0.5, 0.1122], ["Si", 0.3333, 0.8333, 0.1122], ["Si", 0.1667, 1.0, 0.1122], ["Si", 0.3333, 0.3333, 0.1122], ["Si", 0.5, 0.6667, 0.1122], ["Si", 0.5, 0.1667, 0.1122], ["Si", 0.6667, 0.5, 0.1122], ["Si", 0.8333, 0.8333, 0.1122], ["Si", 0.6667, 1.0, 0.1122], ["Si", 0.8333, 0.3333, 0.1122], ["Si", 0.0, 0.6667, 0.1122], ["Si", 0.0, 0.1667, 0.1122], ["C", 0.1667, 0.6667, 0.1263], ["C", 0.3333, 0.0, 0.1263], ["C", 0.1667, 0.1667, 0.1263], ["C", 0.3333, 0.5, 0.1263], ["C", 0.5, 0.8333, 0.1263], ["C", 0.5, 0.3333, 0.1263], ["C", 0.6667, 0.6667, 0.1263], ["C", 0.8333, 0.0, 0.1263], ["C", 0.6667, 0.1667, 0.1263], ["C", 0.8333, 0.5, 0.1263], ["C", 0.0, 0.8333, 0.1263], ["C", 0.0, 0.3333, 0.1263], ["Si", 0.1667, 0.6667, 0.1683], ["Si", 0.3333, 0.0, 0.1683], ["Si", 0.1667, 0.1667, 0.1683], ["Si", 0.3333, 0.5, 0.1683], ["Si", 0.5, 0.8333, 0.1683], ["Si", 0.5, 0.3333, 0.1683], ["Si", 0.6667, 0.6667, 0.1683], ["Si", 0.8333, 0.0, 0.1683], ["Si", 0.6667, 0.1667, 0.1683], ["Si", 0.8333, 0.5, 0.1683], ["Si", 0.0, 0.8333, 0.1683], ["Si", 0.0, 0.3333, 0.1683], ["C", 1.0, 0.5, 0.1822], ["C", 0.1667, 0.8333, 0.1822], ["C", 0.0, 0.0, 0.1822], ["C", 0.1667, 0.3333, 0.1822], ["C", 0.3333, 0.6667, 0.1822], ["C", 0.3333, 0.1667, 0.1822], ["C", 0.5, 0.5, 0.1822], ["C", 0.6667, 0.8333, 0.1822], ["C", 0.5, 1.0, 0.1822], ["C", 0.6667, 0.3333, 0.1822], ["C", 0.8333, 0.6667, 0.1822], ["C", 0.8333, 0.1667, 0.1822], ["Si", 1.0, 0.5, 0.2244], ["Si", 0.1667, 0.8333, 0.2244], ["Si", 0.0, 0.0, 0.2244], ["Si", 0.1667, 0.3333, 0.2244], ["Si", 0.3333, 0.6667, 0.2244], ["Si", 0.3333, 0.1667, 0.2244], ["Si", 0.5, 0.5, 0.2244], ["Si", 0.6667, 0.8333, 0.2244], ["Si", 0.5, 1.0, 0.2244], ["Si", 0.6667, 0.3333, 0.2244], ["Si", 0.8333, 0.6667, 0.2244], ["Si", 0.8333, 0.1667, 0.2244], ["C", 0.1667, 0.6667, 0.2385], ["C", 0.3333, 0.0, 0.2385], ["C", 0.1667, 0.1667, 0.2385], ["C", 0.3333, 0.5, 0.2385], ["C", 0.5, 0.8333, 0.2385], ["C", 0.5, 0.3333, 0.2385], ["C", 0.6667, 0.6667, 0.2385], ["C", 0.8333, 0.0, 0.2385], ["C", 0.6667, 0.1667, 0.2385], ["C", 0.8333, 0.5, 0.2385], ["C", 0.0, 0.8333, 0.2385], ["C", 0.0, 0.3333, 0.2385], ["H", 0.1667, 0.6667, 0.2623], ["H", 0.3333, 0.0, 0.2623], ["H", 0.1667, 0.1667, 0.2623], ["H", 0.3333, 0.5, 0.2623], ["H", 0.5, 0.8333, 0.2623], ["H", 0.5, 0.3333, 0.2623], ["H", 0.6667, 0.6667, 0.2623], ["H", 0.8333, 0.0, 0.2623], ["H", 0.6667, 0.1667, 0.2623], ["H", 0.8333, 0.5, 0.2623], ["H", 0.0, 0.8333, 0.2623], ["H", 0.0, 0.3333, 0.2623], ["O", 0.605, 0.5508, 0.6991], ["Sc", 0.6547, 0.0083, 0.9308], ["O", 0.1963, 0.0396, 0.9167], ["O", 0.4601, 0.8133, 0.7051], ["O", 0.3422, 0.0469, 0.8063], ["Ti", 0.9648, 0.2319, 0.7281], ["O", 0.8262, 0.3919, 0.7471], ["O", 0.1758, 0.8336, 0.963], ["O", 0.4921, 0.5137, 0.6465], ["Ti", 0.1817, 0.4714, 0.8805], ["O", 0.5028, 0.0395, 0.7488], ["O", 0.4602, 0.3567, 0.8179], ["Ti", 0.3424, 0.8618, 0.6748], ["O", 0.3341, 0.6719, 0.6487], ["Sc", 0.7029, 0.4717, 0.7327], ["O", 0.1192, 0.0677, 0.84], ["O", 0.8692, 0.5511, 0.6979], ["Sc", 0.6869, 0.5162, 0.8247], ["Sc", 0.4671, 0.669, 0.9373], ["O", 0.0903, 0.4157, 0.7492], ["O", 0.0362, 0.8522, 0.6996], ["O", 0.3411, 0.2282, 0.7047], ["Ti", 0.4531, 0.1629, 0.7232], ["O", 0.899, 0.2059, 0.8364], ["Sc", 0.1706, 0.061, 0.6822], ["O", 0.9281, 0.7172, 0.8532], ["O", 0.9141, 0.8588, 0.7965], ["Ti", 0.72, 0.7727, 0.88], ["O", 0.503, 0.3199, 0.7524], ["O", 0.0081, 0.3772, 0.6955], ["O", 0.3682, 0.5369, 0.7709], ["O", 0.0379, 0.6972, 0.9126], ["Sc", 0.265, 0.6009, 0.7344], ["O", 0.6123, 0.2846, 0.7025], ["Sc", 0.2597, 0.2449, 0.929], ["O", 0.5096, 0.5266, 0.9621], ["O", 0.3458, 0.1722, 0.9636], ["Ti", 0.977, 0.4909, 0.7709], ["O", 0.8438, 0.487, 0.8021], ["O", 0.6383, 0.8353, 0.9621], ["O", 0.1938, 0.8483, 0.6484], ["Sc", 0.8153, 0.335, 0.6768], ["O", 0.8269, 0.1792, 0.6473], ["Sc", 0.8625, 0.3306, 0.9385], ["O", 0.7785, 0.4244, 0.912], ["Ti", 0.7682, 0.7551, 0.7692], ["O", 0.3311, 0.9908, 0.6996], ["Ti", 0.4301, 0.4063, 0.7774], ["Ti", 0.4537, 0.9793, 0.7883], ["Sc", 0.6696, 0.5025, 0.9392], ["O", 0.2569, 0.562, 0.9157], ["O", 0.3048, 0.5482, 0.8508], ["O", 0.6201, 0.0521, 0.8079], ["Ti", 0.1605, 0.4875, 0.6715], ["O", 0.0161, 0.5062, 0.9622], ["O", 0.8146, 0.9307, 0.8448], ["Sc", 0.4991, 0.3602, 0.6723], ["O", 0.6922, 0.3486, 0.964], ["O", 0.9067, 0.9332, 0.8954], ["Sc", 0.515, 0.6794, 0.6794], ["O", 0.6418, 0.644, 0.8502], ["O", 0.0976, 0.6668, 0.7524], ["O", 0.0027, 0.0128, 0.6491], ["O", 0.8347, 0.6736, 0.9626], ["O", 0.359, 0.7863, 0.791], ["Sc", 0.2925, 0.5938, 0.8084], ["Sc", 0.8115, 0.7204, 0.6883], ["O", 0.8275, 0.1676, 0.9068], ["O", 0.8086, 0.157, 0.9639], ["O", 0.1393, 0.2853, 0.8902], ["O", 0.3306, 0.1795, 0.6479], ["O", 0.0162, 0.4932, 0.8737], ["O", 0.1802, 0.6752, 0.6964], ["O", 0.0244, 0.1276, 0.7052], ["Sc", 0.9954, 0.8735, 0.9294], ["O", 0.6762, 0.8574, 0.7671], ["Sc", 0.8432, 0.0301, 0.674], ["O", 0.7673, 0.6541, 0.9042], ["Sc", 0.3604, 0.0197, 0.9357], ["O", 0.9968, 0.9932, 0.9628], ["O", 0.668, 0.8388, 0.6479], ["Sc", 0.8001, 0.0521, 0.8031], ["O", 0.0002, 0.4914, 0.6472], ["Ti", 0.284, 0.1711, 0.8159], ["O", 0.5074, 0.0055, 0.9645], ["O", 0.4793, 0.3521, 0.9122], ["Sc", 0.6436, 0.9535, 0.7296], ["Sc", 0.9373, 0.1249, 0.8762], ["O", 0.4862, 0.9824, 0.6483], ["O", 0.8288, 0.6794, 0.6471], ["Sc", 0.9071, 0.3959, 0.8345], ["Ti", 0.1901, 0.6897, 0.9359], ["O", 0.1845, 0.3245, 0.9615], ["O", 0.8386, 0.6973, 0.7388], ["O", 0.8711, 0.1349, 0.7621], ["O", 0.3104, 0.5213, 0.6987], ["O", 0.0816, 0.4868, 0.8067], ["O", 0.7283, 0.8535, 0.702], ["O", 0.3369, 0.8296, 0.9187], ["O", 0.2467, 0.238, 0.7831], ["O", 0.1673, 0.3541, 0.6467], ["Ti", 0.9581, 0.8893, 0.8359], ["Ti", 0.036, 0.6952, 0.7145], ["O", 0.6392, 0.5708, 0.7823], ["O", 0.6626, 0.3431, 0.6473], ["O", 0.7358, 0.4121, 0.8567], ["O", 0.3259, 0.6772, 0.966], ["Ti", 0.8983, 0.5893, 0.8855], ["Sc", 0.5932, 0.2842, 0.8898], ["O", 0.5969, 0.8037, 0.9039], ["O", 0.778, 0.1365, 0.7056], ["O", 0.5456, 0.106, 0.9101]]}, "structure_after_r2scan": {"lattice_angstrom": [[9.228, 5.328, 0.0], [-9.228, 5.328, 0.0], [0.0, 0.0, 44.876]], "sites_fractional": [["Si", 0.9989, 0.4985, 0.6111], ["Si", 0.1683, 0.8358, 0.6118], ["Si", 0.0006, 0.0001, 0.6112], ["Si", 0.1659, 0.3349, 0.6099], ["Si", 0.3326, 0.6669, 0.6104], ["Si", 0.3318, 0.1666, 0.6104], ["Si", 0.4983, 0.5023, 0.61], ["Si", 0.6645, 0.8324, 0.6103], ["Si", 0.4975, 0.9982, 0.6105], ["Si", 0.6659, 0.3347, 0.6105], ["Si", 0.8316, 0.6677, 0.6116], ["Si", 0.832, 0.168, 0.61], ["C", 0.1657, 0.6672, 0.5977], ["C", 0.333, 0.0009, 0.5966], ["C", 0.1656, 0.1673, 0.597], ["C", 0.3321, 0.5013, 0.5962], ["C", 0.4985, 0.8327, 0.5965], ["C", 0.499, 0.3345, 0.597], ["C", 0.6658, 0.6671, 0.5964], ["C", 0.8333, 0.0003, 0.5973], ["C", 0.6644, 0.1664, 0.597], ["C", 0.8335, 0.501, 0.5974], ["C", 0.0008, 0.8339, 0.5976], ["C", 0.9989, 0.3332, 0.5962], ["Si", 0.1663, 0.6668, 0.555], ["Si", 0.3331, 0.0, 0.5547], ["Si", 0.1662, 0.1666, 0.5547], ["Si", 0.3332, 0.5005, 0.5544], ["Si", 0.4995, 0.8329, 0.5545], ["Si", 0.4999, 0.3335, 0.5547], ["Si", 0.6665, 0.6666, 0.5546], ["Si", 0.8335, 0.9999, 0.5548], ["Si", 0.6659, 0.1664, 0.5547], ["Si", 0.8335, 0.5003, 0.555], ["Si", 0.0003, 0.8334, 0.5551], ["Si", 0.9997, 0.3333, 0.5545], ["C", 0.1667, 0.5, 0.5407], ["C", 0.3333, 0.8333, 0.5407], ["C", 0.1667, 1.0, 0.5407], ["C", 0.3333, 0.3333, 0.5407], ["C", 0.5, 0.6667, 0.5407], ["C", 0.5, 0.1667, 0.5407], ["C", 0.6667, 0.5, 0.5407], ["C", 0.8333, 0.8333, 0.5407], ["C", 0.6667, 1.0, 0.5407], ["C", 0.8333, 0.3333, 0.5407], ["C", 0.0, 0.6667, 0.5407], ["C", 0.0, 0.1667, 0.5407], ["Si", 0.1667, 0.5, 0.4984], ["Si", 0.3333, 0.8333, 0.4984], ["Si", 0.1667, 1.0, 0.4984], ["Si", 0.3333, 0.3333, 0.4984], ["Si", 0.5, 0.6667, 0.4984], ["Si", 0.5, 0.1667, 0.4984], ["Si", 0.6667, 0.5, 0.4984], ["Si", 0.8333, 0.8333, 0.4984], ["Si", 0.6667, 1.0, 0.4984], ["Si", 0.8333, 0.3333, 0.4984], ["Si", 0.0, 0.6667, 0.4984], ["Si", 0.0, 0.1667, 0.4984], ["C", 0.1667, 0.6667, 0.4844], ["C", 0.3333, 0.0, 0.4844], ["C", 0.1667, 0.1667, 0.4844], ["C", 0.3333, 0.5, 0.4844], ["C", 0.5, 0.8333, 0.4844], ["C", 0.5, 0.3333, 0.4844], ["C", 0.6667, 0.6667, 0.4844], ["C", 0.8333, 0.0, 0.4844], ["C", 0.6667, 0.1667, 0.4844], ["C", 0.8333, 0.5, 0.4844], ["C", 0.0, 0.8333, 0.4844], ["C", 0.0, 0.3333, 0.4844], ["Si", 0.1667, 0.6667, 0.4423], ["Si", 0.3333, 0.0, 0.4423], ["Si", 0.1667, 0.1667, 0.4423], ["Si", 0.3333, 0.5, 0.4423], ["Si", 0.5, 0.8333, 0.4423], ["Si", 0.5, 0.3333, 0.4423], ["Si", 0.6667, 0.6667, 0.4423], ["Si", 0.8333, 0.0, 0.4423], ["Si", 0.6667, 0.1667, 0.4423], ["Si", 0.8333, 0.5, 0.4423], ["Si", 0.0, 0.8333, 0.4423], ["Si", 0.0, 0.3333, 0.4423], ["C", 1.0, 0.5, 0.4284], ["C", 0.1667, 0.8333, 0.4284], ["C", 0.0, 0.0, 0.4284], ["C", 0.1667, 0.3333, 0.4284], ["C", 0.3333, 0.6667, 0.4284], ["C", 0.3333, 0.1667, 0.4284], ["C", 0.5, 0.5, 0.4284], ["C", 0.6667, 0.8333, 0.4284], ["C", 0.5, 1.0, 0.4284], ["C", 0.6667, 0.3333, 0.4284], ["C", 0.8333, 0.6667, 0.4284], ["C", 0.8333, 0.1667, 0.4284], ["Si", 1.0, 0.5, 0.3862], ["Si", 0.1667, 0.8333, 0.3862], ["Si", 0.0, 0.0, 0.3862], ["Si", 0.1667, 0.3333, 0.3862], ["Si", 0.3333, 0.6667, 0.3862], ["Si", 0.3333, 0.1667, 0.3862], ["Si", 0.5, 0.5, 0.3862], ["Si", 0.6667, 0.8333, 0.3862], ["Si", 0.5, 1.0, 0.3862], ["Si", 0.6667, 0.3333, 0.3862], ["Si", 0.8333, 0.6667, 0.3862], ["Si", 0.8333, 0.1667, 0.3862], ["C", 0.1667, 0.6667, 0.3722], ["C", 0.3333, 0.0, 0.3722], ["C", 0.1667, 0.1667, 0.3722], ["C", 0.3333, 0.5, 0.3722], ["C", 0.5, 0.8333, 0.3722], ["C", 0.5, 0.3333, 0.3722], ["C", 0.6667, 0.6667, 0.3722], ["C", 0.8333, 0.0, 0.3722], ["C", 0.6667, 0.1667, 0.3722], ["C", 0.8333, 0.5, 0.3722], ["C", 0.0, 0.8333, 0.3722], ["C", 0.0, 0.3333, 0.3722], ["H", 0.1667, 0.6667, 0.3483], ["H", 0.3333, 0.0, 0.3483], ["H", 0.1667, 0.1667, 0.3483], ["H", 0.3333, 0.5, 0.3483], ["H", 0.5, 0.8333, 0.3483], ["H", 0.5, 0.3333, 0.3483], ["H", 0.6667, 0.6667, 0.3483], ["H", 0.8333, 0.0, 0.3483], ["H", 0.6667, 0.1667, 0.3483], ["H", 0.8333, 0.5, 0.3483], ["H", 0.0, 0.8333, 0.3483], ["H", 0.0, 0.3333, 0.3483], ["Si", 0.0026, 0.4989, 0.9995], ["Si", 0.1672, 0.8323, 0.0003], ["Si", 0.0011, 0.9989, 0.9992], ["Si", 0.1692, 0.3289, 0.9976], ["Si", 0.3318, 0.6669, 0.0026], ["Si", 0.335, 0.1663, 0.0001], ["Si", 0.5012, 0.5025, 0.9998], ["Si", 0.6622, 0.832, 0.999], ["Si", 0.5011, 0.9989, 0.0011], ["Si", 0.6709, 0.333, 0.0007], ["Si", 0.8354, 0.6679, 0.9991], ["Si", 0.8291, 0.1613, 0.0007], ["C", 0.1649, 0.6656, 0.0146], ["C", 0.3337, 0.999, 0.014], ["C", 0.1676, 0.1651, 0.0137], ["C", 0.333, 0.4985, 0.0135], ["C", 0.4997, 0.8325, 0.015], ["C", 0.5025, 0.3352, 0.0131], ["C", 0.6679, 0.6679, 0.0132], ["C", 0.832, 0.9966, 0.0132], ["C", 0.6663, 0.1658, 0.015], ["C", 0.8367, 0.5014, 0.0137], ["C", 0.001, 0.8326, 0.0136], ["C", 0.0008, 0.3302, 0.0124], ["Si", 0.1657, 0.6663, 0.0564], ["Si", 0.333, 0.9996, 0.0561], ["Si", 0.1666, 0.1664, 0.0557], ["Si", 0.3331, 0.499, 0.0559], ["Si", 0.5004, 0.8333, 0.0565], ["Si", 0.5005, 0.3339, 0.0558], ["Si", 0.6669, 0.6672, 0.0557], ["Si", 0.8329, 0.999, 0.0557], ["Si", 0.6665, 0.1666, 0.0565], ["Si", 0.8343, 0.5006, 0.0559], ["Si", 0.0001, 0.8331, 0.0558], ["Si", 0.0003, 0.3326, 0.0554], ["C", 0.1667, 0.5, 0.07], ["C", 0.3333, 0.8333, 0.07], ["C", 0.1667, 1.0, 0.07], ["C", 0.3333, 0.3333, 0.07], ["C", 0.5, 0.6667, 0.07], ["C", 0.5, 0.1667, 0.07], ["C", 0.6667, 0.5, 0.07], ["C", 0.8333, 0.8333, 0.07], ["C", 0.6667, 1.0, 0.07], ["C", 0.8333, 0.3333, 0.07], ["C", 0.0, 0.6667, 0.07], ["C", 0.0, 0.1667, 0.07], ["Si", 0.1667, 0.5, 0.1122], ["Si", 0.3333, 0.8333, 0.1122], ["Si", 0.1667, 1.0, 0.1122], ["Si", 0.3333, 0.3333, 0.1122], ["Si", 0.5, 0.6667, 0.1122], ["Si", 0.5, 0.1667, 0.1122], ["Si", 0.6667, 0.5, 0.1122], ["Si", 0.8333, 0.8333, 0.1122], ["Si", 0.6667, 1.0, 0.1122], ["Si", 0.8333, 0.3333, 0.1122], ["Si", 0.0, 0.6667, 0.1122], ["Si", 0.0, 0.1667, 0.1122], ["C", 0.1667, 0.6667, 0.1263], ["C", 0.3333, 0.0, 0.1263], ["C", 0.1667, 0.1667, 0.1263], ["C", 0.3333, 0.5, 0.1263], ["C", 0.5, 0.8333, 0.1263], ["C", 0.5, 0.3333, 0.1263], ["C", 0.6667, 0.6667, 0.1263], ["C", 0.8333, 0.0, 0.1263], ["C", 0.6667, 0.1667, 0.1263], ["C", 0.8333, 0.5, 0.1263], ["C", 0.0, 0.8333, 0.1263], ["C", 0.0, 0.3333, 0.1263], ["Si", 0.1667, 0.6667, 0.1683], ["Si", 0.3333, 0.0, 0.1683], ["Si", 0.1667, 0.1667, 0.1683], ["Si", 0.3333, 0.5, 0.1683], ["Si", 0.5, 0.8333, 0.1683], ["Si", 0.5, 0.3333, 0.1683], ["Si", 0.6667, 0.6667, 0.1683], ["Si", 0.8333, 0.0, 0.1683], ["Si", 0.6667, 0.1667, 0.1683], ["Si", 0.8333, 0.5, 0.1683], ["Si", 0.0, 0.8333, 0.1683], ["Si", 0.0, 0.3333, 0.1683], ["C", 1.0, 0.5, 0.1822], ["C", 0.1667, 0.8333, 0.1822], ["C", 0.0, 0.0, 0.1822], ["C", 0.1667, 0.3333, 0.1822], ["C", 0.3333, 0.6667, 0.1822], ["C", 0.3333, 0.1667, 0.1822], ["C", 0.5, 0.5, 0.1822], ["C", 0.6667, 0.8333, 0.1822], ["C", 0.5, 1.0, 0.1822], ["C", 0.6667, 0.3333, 0.1822], ["C", 0.8333, 0.6667, 0.1822], ["C", 0.8333, 0.1667, 0.1822], ["Si", 1.0, 0.5, 0.2244], ["Si", 0.1667, 0.8333, 0.2244], ["Si", 0.0, 0.0, 0.2244], ["Si", 0.1667, 0.3333, 0.2244], ["Si", 0.3333, 0.6667, 0.2244], ["Si", 0.3333, 0.1667, 0.2244], ["Si", 0.5, 0.5, 0.2244], ["Si", 0.6667, 0.8333, 0.2244], ["Si", 0.5, 1.0, 0.2244], ["Si", 0.6667, 0.3333, 0.2244], ["Si", 0.8333, 0.6667, 0.2244], ["Si", 0.8333, 0.1667, 0.2244], ["C", 0.1667, 0.6667, 0.2385], ["C", 0.3333, 0.0, 0.2385], ["C", 0.1667, 0.1667, 0.2385], ["C", 0.3333, 0.5, 0.2385], ["C", 0.5, 0.8333, 0.2385], ["C", 0.5, 0.3333, 0.2385], ["C", 0.6667, 0.6667, 0.2385], ["C", 0.8333, 0.0, 0.2385], ["C", 0.6667, 0.1667, 0.2385], ["C", 0.8333, 0.5, 0.2385], ["C", 0.0, 0.8333, 0.2385], ["C", 0.0, 0.3333, 0.2385], ["H", 0.1667, 0.6667, 0.2623], ["H", 0.3333, 0.0, 0.2623], ["H", 0.1667, 0.1667, 0.2623], ["H", 0.3333, 0.5, 0.2623], ["H", 0.5, 0.8333, 0.2623], ["H", 0.5, 0.3333, 0.2623], ["H", 0.6667, 0.6667, 0.2623], ["H", 0.8333, 0.0, 0.2623], ["H", 0.6667, 0.1667, 0.2623], ["H", 0.8333, 0.5, 0.2623], ["H", 0.0, 0.8333, 0.2623], ["H", 0.0, 0.3333, 0.2623], ["O", 0.5995, 0.5227, 0.6993], ["Sc", 0.6526, 0.9991, 0.9326], ["O", 0.1939, 0.0285, 0.9167], ["O", 0.4721, 0.8176, 0.6987], ["O", 0.3399, 0.9869, 0.8051], ["Ti", 0.9509, 0.1996, 0.727], ["O", 0.8086, 0.353, 0.7471], ["O", 0.1715, 0.8273, 0.9629], ["O", 0.4912, 0.5035, 0.6466], ["Ti", 0.1817, 0.4559, 0.8811], ["O", 0.4986, 0.0068, 0.7479], ["O", 0.4437, 0.3014, 0.8189], ["Ti", 0.3481, 0.8469, 0.6728], ["O", 0.331, 0.6661, 0.6482], ["Sc", 0.6903, 0.4406, 0.7322], ["O", 0.101, 0.0007, 0.8351], ["O", 0.8629, 0.5251, 0.6983], ["Sc", 0.6713, 0.4762, 0.8238], ["Sc", 0.463, 0.655, 0.9384], ["O", 0.0739, 0.3787, 0.7509], ["O", 0.0265, 0.826, 0.7006], ["O", 0.3331, 0.1996, 0.7035], ["Ti", 0.4426, 0.1336, 0.7216], ["O", 0.8868, 0.1815, 0.8361], ["Sc", 0.1713, 0.0254, 0.6788], ["O", 0.9544, 0.6948, 0.8522], ["O", 0.8613, 0.8445, 0.7954], ["Ti", 0.7258, 0.7667, 0.8823], ["O", 0.4936, 0.2833, 0.7519], ["O", 0.0071, 0.3593, 0.6961], ["O", 0.3375, 0.4702, 0.7733], ["O", 0.0358, 0.6834, 0.9131], ["Sc", 0.2516, 0.5663, 0.7385], ["O", 0.6035, 0.2566, 0.7013], ["Sc", 0.2549, 0.2326, 0.9302], ["O", 0.5091, 0.5171, 0.9622], ["O", 0.3434, 0.1648, 0.9638], ["Ti", 0.9591, 0.4531, 0.7704], ["O", 0.8271, 0.4523, 0.8022], ["O", 0.6355, 0.8272, 0.9622], ["O", 0.1878, 0.8495, 0.6485], ["Sc", 0.8124, 0.3162, 0.6762], ["O", 0.828, 0.1696, 0.6467], ["Sc", 0.8613, 0.3229, 0.939], ["O", 0.7761, 0.4109, 0.9122], ["Ti", 0.7277, 0.7113, 0.7676], ["O", 0.3209, 0.9628, 0.6996], ["Ti", 0.4109, 0.3508, 0.7786], ["Ti", 0.4433, 0.9178, 0.7842], ["Sc", 0.669, 0.4918, 0.9391], ["O", 0.2559, 0.5525, 0.9155], ["O", 0.3036, 0.5273, 0.8505], ["O", 0.6001, 0.9609, 0.8056], ["Ti", 0.1582, 0.4763, 0.6723], ["O", 0.0137, 0.4992, 0.9622], ["O", 0.8232, 0.9228, 0.8497], ["Sc", 0.4947, 0.3412, 0.6717], ["O", 0.6906, 0.3414, 0.9642], ["O", 0.8893, 0.917, 0.9014], ["Sc", 0.5153, 0.6665, 0.6784], ["O", 0.7028, 0.6591, 0.845], ["O", 0.0739, 0.6278, 0.752], ["O", 0.0039, 0.0035, 0.6483], ["O", 0.8337, 0.6682, 0.9623], ["O", 0.3336, 0.7207, 0.779], ["Sc", 0.2786, 0.5546, 0.8077], ["Sc", 0.8055, 0.6957, 0.6893], ["O", 0.8223, 0.1561, 0.9073], ["O", 0.8066, 0.1495, 0.9642], ["O", 0.135, 0.269, 0.8904], ["O", 0.3292, 0.1682, 0.647], ["O", 0.0131, 0.4689, 0.8746], ["O", 0.1811, 0.6601, 0.6964], ["O", 0.0148, 0.1042, 0.7053], ["Sc", 0.9984, 0.862, 0.9323], ["O", 0.6128, 0.7761, 0.7571], ["Sc", 0.8375, 0.0096, 0.6717], ["O", 0.7629, 0.6334, 0.902], ["Sc", 0.359, 0.0121, 0.9361], ["O", 0.0024, 0.9924, 0.9632], ["O", 0.6622, 0.8332, 0.6467], ["Sc", 0.8051, 0.0232, 0.8037], ["O", 0.0011, 0.4836, 0.6477], ["Ti", 0.2743, 0.1055, 0.8151], ["O", 0.505, 0.9981, 0.9648], ["O", 0.4764, 0.3404, 0.9125], ["Sc", 0.6418, 0.9339, 0.7278], ["Sc", 0.9295, 0.1088, 0.878], ["O", 0.4836, 0.9788, 0.6471], ["O", 0.8251, 0.6723, 0.6473], ["Sc", 0.9003, 0.3737, 0.8354], ["Ti", 0.1894, 0.6809, 0.9363], ["O", 0.1834, 0.3211, 0.9616], ["O", 0.8169, 0.6634, 0.7397], ["O", 0.8409, 0.08, 0.7596], ["O", 0.3129, 0.5161, 0.7001], ["O", 0.0702, 0.459, 0.807], ["O", 0.7267, 0.8313, 0.6997], ["O", 0.3325, 0.8215, 0.9185], ["O", 0.2374, 0.17, 0.7821], ["O", 0.1696, 0.3503, 0.6465], ["Ti", 0.9199, 0.8334, 0.8337], ["Ti", 0.033, 0.6695, 0.7136], ["O", 0.6141, 0.5258, 0.7827], ["O", 0.6634, 0.3347, 0.6472], ["O", 0.7305, 0.3892, 0.857], ["O", 0.3241, 0.6708, 0.9661], ["Ti", 0.9026, 0.5754, 0.8852], ["Sc", 0.5903, 0.2711, 0.8905], ["O", 0.5864, 0.7787, 0.9035], ["O", 0.7745, 0.1173, 0.7035], ["O", 0.5431, 0.0939, 0.9107]]}, "definitions": "The barrier for holes is the channel's valence edge less the insulator's, and that for electrons is the insulator's conduction edge less the channel's. By our own rule, the glass's valence edge passes over one filled level for every 20 anions, which in oxides usually puts it 0.2 to 0.7 eV under the highest, and with nitrogen can put it further. Its conduction edge passes over up to as many empty levels that are spread over fewer than ten atoms.", "run_times": ["r²SCAN and HSE06 on the channel's crystal (8 atoms): 8 s on 16 vCPUs (Intel Xeon).", "melt, quench and vibrations of the glass with PET-MAD, 6 runs (108 atoms): 1,281 to 2,616 s each on 4 vCPUs (AMD EPYC, Intel Xeon).", "r²SCAN relaxation of the glass in the DFT code, 6 runs (108 atoms): 129 to 663 s each on 16 vCPUs (AMD EPYC, Intel Xeon).", "levels of the glass in the DFT code, once with HSE06 and twice with dielectric-dependent PBE0, 6 runs (108 atoms): 391 to 522 s each on 16 vCPUs (AMD EPYC, Intel Xeon).", "melt and quench of the insulator on the channel with PET-MAD, 10 runs (280 atoms): 583 to 1,623 s each on 16 vCPUs (AMD EPYC, Intel Xeon).", "r²SCAN relaxation of the stack in the DFT code, 10 runs (376 atoms): 268 to 751 s each on 16 vCPUs (AMD EPYC, Intel Xeon)."]}